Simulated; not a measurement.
{"formula": "CeInOS2", "space_group": "P4/nmm", "property": "magnetic ground state among collinear orders", "method": {"name": "r²SCAN", "program": "dft", "known_error": "On compounds of Ce, Yb and the actinides in our tests, it told rightly whether a magnet has a net moment or is an antiferromagnet in 29 of 41, and gave moments to 30 of 43 that have no magnetic order. Its competing phases and elements may have used any of our builds. Put on one zero, their energies agreed within 0.13 meV per atom in nine of ten, but about one magnetic run in fifty ended in another state."}, "notes": ["The moments are spins alone, and a site's is that within a sphere whose radius is about 0.4 of its atom's shortest bond.", "The polarisation is averaged over about 0.1 eV.", "r²SCAN leaves the 4f electron of trivalent Ce at the Fermi level, which can make an insulator a metal. A partly filled 4f shell has several states in r²SCAN, and a calculation can end in one that is up to 0.1 eV per atom above the lowest.", "r²SCAN can give a metal moments that are too large, or that the real one lacks, and can choose the wrong order.", "The moment on Ce is the spin alone, without the orbital moment, which opposes the spin and is usually larger."], "caution": "Some of these results are doubtful; see the notes after them.", "values": {"magnetic_order": "ferromagnetic", "kind_of_order_is_decided_in_this_method": false, "net_moment_μB_per_formula_unit": 0.73, "magnetisation_T": 0.086, "site_moments_μB": {"Ce": 0.7}, "spin_polarisation_at_fermi_level_percent": 77, "list_of_orders_from_another_structure_or_filling": [{"order": "spins opposed in half of the Ce–Ce pairs at 3.77 Å, half at 3.90 Å and half at 10.87 Å", "energy_meV_per_magnetic_atom": -71}, {"order": "parallel spins", "energy_meV_per_magnetic_atom": 0}, {"order": "spins opposed in none of the Ce–Ce pairs at 3.77 Å, none at 3.90 Å and all at 10.87 Å", "energy_meV_per_magnetic_atom": 0.4}, {"order": "spins opposed in all of the Ce–Ce pairs at 3.77 Å, none at 3.90 Å and none at 10.87 Å", "energy_meV_per_magnetic_atom": 5.8}]}, "structure": {"origin_choice": 2, "cell": {"a": 3.913, "c": 13.024}, "sites": [["Ce", "2c", 0.25, 0.25, 0.0978], ["In", "2c", 0.25, 0.25, 0.6086], ["O", "2a", 0.75, 0.25, 0], ["S", "2c", 0.25, 0.25, 0.4045], ["S", "2c", 0.25, 0.25, 0.7982]], "relaxed_in": "r²SCAN", "starting_structure": "a calculated one from the Alexandria database"}, "ground_state": {"method": "r²SCAN", "program": "dft", "energy_above_hull_meV_per_atom": 1}, "notes_on_the_results": {"notes": ["By their coarse meshes of k-points, the list's energies can be several meV off.", "The magnetic order is undecided, since the lowest states are too close to rank with confidence. One of them has opposed spins and no net moment, and the values are for another.", "This is the lowest state found from 11 collinear starts. The list's distances and energies, per Ce, are from rougher runs with fewer k-points, on the structure to which parallel spins first relaxed. With the two compared states relaxed and with the full k-points, the best other state lies within 0.1 meV per Ce of it. The list leaves out further states, from +13.6 up.", "Parallel spins gain 72 meV per Ce on leaving the crystal's symmetry, under which the electrons share a degenerate level's orbitals equally. That comes from filling some of those orbitals rather than others, together with the distortion, and mostly from the filling if the atoms hardly move.", "Spin–orbit coupling, which the search of orders leaves out, splits an f shell's levels by itself, so the real crystal may gain nothing by distorting.", "A distortion to a lower symmetry shifts atoms by up to 0.02 Å, which is averaged out in the structure that is given.", "The list is from before parallel spins gained 72 meV per Ce, so its differences hold much of that gain, and aren't couplings of the spins."]}}